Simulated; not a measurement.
{"formula": "TlYbInTe3", "space_group": "Cmcm", "property": "Bader charges", "method": {"name": "r²SCAN+rVV10, with Bader's analysis of the density", "program": "our DFT code", "known_error": "In our tests on over 100 crystals, our DFT code's and VASP's mean charges of an element differed by 0.01 e in the median, and by about 0.3 e at most, in perchlorates, where our DFT code's match a calculation with all the electrons."}, "notes": ["Sites are numbered by element in the order of the structure's list, and are given only where an element's atoms differ by 0.05 e or more.", "A Bader charge is not an oxidation state: in a salt it's usually smaller, and in an alloy it also counts how the atoms share the space.", "Our own script averages the atoms' charges, and gives any maximum of the density on a bond between two like atoms of a non-metal or metalloid to those atoms.", "Electrons between the atoms, as in an electride, count as an atom's unless the density has a maximum there.", "The values leave out spin–orbit coupling.", "The remaining notes are on the crystal's structure and ground state.", "r²SCAN binds trivalent Yb too weakly, by about 0.6 eV for each Yb atom beyond its usual error, and divalent YbCl₂ by 0.4, in our tests against measurement."], "caution": "The crystal's structure or ground state is in some doubt; see the notes after the results.", "values": {"mean_charges_e": {"Tl": 0.5, "Yb": 1.48, "In": 0.67, "Te": -0.88}, "charges_of_unlike_sites_e": {"Te1": -0.85, "Te2": -0.9}, "mean_basin_volumes_Å3": {"Tl": 31.8, "Yb": 17.8, "In": 22.2, "Te": 42.9}}, "structure": {"cell": {"a": 4.506, "b": 15.149, "c": 11.757}, "sites": [["Tl", "4c", 0, 0.24, 0.25], ["Yb", "4a", 0, 0, 0], ["In", "4c", 0, 0.5352, 0.25], ["Te", "4c", 0, 0.918, 0.25], ["Te", "8f", 0, 0.3604, 0.5566]], "relaxed_in": "r²SCAN+rVV10", "starting_structure": "a calculated one from the Open Quantum Materials Database"}, "ground_state": {"method": "r²SCAN+rVV10", "program": "our DFT code", "energy_above_hull_meV_per_atom": 54, "magnetic_order": "ferromagnetic", "kind_of_order_is_decided_in_this_method": false}, "notes_on_the_results": {"notes": ["The remaining notes are on the crystal's structure and ground state.", "The magnetic order is undecided, since no order with opposed spins was tried. DFT often gives a metal weak moments that the real one lacks, so this one's may not be real.", "r²SCAN puts ytterbium's filled 4f states too high, which often closes a gap, and then makes its magnetic order unreliable. In that functional the crystal's electrons nearly fill whole bands, so the real one may well be a semiconductor.", "Spin–orbit coupling takes the ground state's density of states at the Fermi level from 0.47 to 2.07 per eV per atom. So large a change may come from a sharp peak, and is then unreliable.", "Its moment on Yb probably comes from its 4f states lying too high, since divalent Yb has none."]}, "run_times": {"this_property": ["Our DFT code, r²SCAN+rVV10 single point with Bader charges (12 atoms, 288 k-points, spin-polarised): 3.8 min on 16 vCPUs (Intel Xeon)."]}}